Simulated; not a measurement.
{"formula": "BaLa2ZnO5", "space_group": "I4/mcm", "property": "point defect", "of": {"defect": "Ba on La's site"}, "method": {"name": "HSE06 supercell at one k-point, with the atoms held where r²SCAN left them after a search in PBEsol, and corrected for its size", "program": "VASP 6.6.1, with our DFT code for the band gap and the permittivities, and pydefect 0.10.1 for the correction", "known_error": "This sort of defect wasn't checked systematically, but donors' levels deeper than 0.1 eV were 0.3 eV from measured ones on average, and anion vacancies' 0.5 eV; it binds localised holes less deeply than our study in r²SCAN, by up to 2 eV in the widest gaps."}, "notes": ["Charges from +1 to −1 were calculated, in a supercell of 72 atoms whose images lie 9.8 Å apart. There, at one mean-value k-point, away from Γ, VASP relaxed nine defect structures with PBEsol, and then, with r²SCAN, the best at each charge that the defect held. A relaxation stops, often at its first step in the second functional, once it is predicted to gain under 4 meV more in the first or 8 meV in the second, and that gain is counted. One that runs out of steps may have up to 50 meV left. The size correction (after Kumagai and Oba) uses a static permittivity of 25 to 34 by axis.", "Only the nearest neighbours are listed, so longer bonds may be left out.", "The remaining notes are on the crystal's structure and ground state.", "The gap in r²SCAN is typically 20 to 30% too narrow, by our tests."], "caution": "Some of these results are doubtful; see the notes after them.", "structure": {"cell": {"a": 6.905, "c": 11.588}, "sites": [["Ba", "4a", 0, 0, 0.25], ["La", "8h", 0.1747, 0.6747, 0], ["Zn", "4b", 0, 0.5, 0.25], ["O", "4c", 0, 0, 0], ["O", "16l", 0.1452, 0.6452, 0.3661]], "relaxed_in": "r²SCAN", "starting_structure": "a measured one from the Crystallography Open Database"}, "values": {"host_band_gap_eV": 4.65, "stable_charges": [0, -1], "further_charges_may_be_stable": true, "transition_levels": [{"charges": "0/-1", "above_valence_band_eV": null, "below_conduction_band_eV": null}]}, "ground_state": {"method": "r²SCAN", "program": "our DFT code", "energy_above_hull_meV_per_atom": 0, "magnetic_order": "none"}, "notes_on_the_results": {"notes": ["VASP then ran HSE06 on two of the defect's structures and on the perfect cell, with the atoms held. Those are the states that were stable in r²SCAN or might become so, and the hybrid hasn't tested any other charge. The valence-band top is the perfect cell's highest level, moved by r²SCAN's step from its k-point to the true top, and the gap of 4.7 eV is HSE06's by our DFT code.", "As the Fermi level rises through the gap, the defect's charge goes from 0 to −1. (0/−1) isn't settled: at a charge of 0, the study in r²SCAN, with self-interaction taken out, traps its hole, and the hybrid binds it less than that study does, and by under 0.6 eV if at all, on a structure from that study. It isn't known whether the defect can turn positive.", "Counting from the valence-band top, the study from r²SCAN's energies, in the same gap, has (0/−1) at 0.64 eV. That study's energy at a charge of 0 isn't plain r²SCAN's, whose self-interaction tends to spread a carrier. The trapped hole's energy is taken from its orbital, as calculated in the same structure without that carrier.", "At a charge of −1, it has 8 O at 2.52 to 2.81 Å, where La had 8 O at 2.35 to 2.71 Å.", "With self-interaction taken out, the study in r²SCAN traps a hole 0.64 eV from the valence-band top, at a charge of 0. Methods can differ by half an eV or more on such a carrier, even on one structure.", "Much of the conduction-band bottom lies on La, whose 4f levels r²SCAN misplaces, so the defect's levels are less sure than usual.", "These further numbers aren't settled. A state at a charge of 0 isn't counted, since a carrier is bound less than in r²SCAN with its self-interaction taken out. If it is counted, then by HSE06's own states, at 0 and −1, (0/−1) lies 0.34 eV above the valence-band top.", "No starting structure put a second hole into the first one's distortion, so a state with two may lie lower than any here, which would deepen its level or add one.", "HSE06 often makes so wide a gap too narrow, by a few tenths of an eV or, in the widest, by over 2 eV, so levels may lie further from one edge or both than is given, and one just inside the true gap may be missed."]}, "run_times": {"this_property": ["Our DFT code, r²SCAN single point (18 atoms, 32 k-points): 10 s on 4 vCPUs (AMD EPYC).", "Our DFT code, HSE06 single point with band energies (18 atoms, 16 k-points, bands at 1 k-point): 37 s on 16 vCPUs (AMD EPYC).", "Our DFT code, r²SCAN single point with band energies (18 atoms, 75 k-points, bands at 4 k-points): 11 s on 4 vCPUs (AMD EPYC).", "Our DFT code, r²SCAN DFPT Γ-point phonons, permittivity and Born charges with their ground state (18 atoms, 32 k-points, further k-points of its own for the field's response): 23 s on 16 vCPUs (AMD EPYC).", "pydefect, finite-size charge corrections, 19 runs: 2 to 5 s each on 4 vCPUs, summing to 59 s.", "Its runs, timed or not, include those on the perfect crystal, and the semilocal search for the defect's structures."]}}